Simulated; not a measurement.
{"formula": "Np2Rh2In", "space_group": "P4/mbm", "property": "plasma frequency and Fermi velocity", "method": {"name": "r²SCAN", "program": "The DFT code and BoltzTraP2 26.3.1", "known_error": "In our tests on 28 metals, its plasma frequencies missed the measured ones by 13% in the median and were mostly too high, most of all in the magnets Fe and FeSn, at 1.7 and 2.6 times the measured."}, "notes": ["BoltzTraP2 interpolated the bands from 4122 irreducible k-points. The sums over the Fermi surface are at 300 K, without spin–orbit coupling. The plasma frequency is Drude's, unscreened. All electrons are taken to have one mean free path λ, which isn't calculated. Correlations that make electrons heavier are left out.", "In reality an actinide's 5f bands are much changed by spin–orbit coupling and by correlation, which are left out, so these figures are only a rough guide wherever those bands reach the Fermi level.", "These are the figures of the magnetic order that is given, and can change much with that order.", "The remaining notes are on the crystal's structure and ground state.", "A partly filled 5f shell has several states in r²SCAN, and a calculation can end in one that is up to 0.1 eV per atom above the lowest, with another gap and another ranking of the magnetic orders. In our tests, r²SCAN's volumes for metals with moments on uranium, plutonium or americium ran from 6% too small to 15% too large.", "The ground state's moments on neptunium are the spins alone, without the orbital moments that spin–orbit coupling brings. The real moments on neptunium, and their order, may be quite different, and in many such metals they vanish.", "DFT can miss strong correlation in the 5f bands of neptunium, so the real states at the Fermi level may be quite different.", "r²SCAN can give a metal moments that are too large, or that the real one lacks, and can choose the wrong order."], "caution": "The crystal's structure or ground state is in some doubt; see the notes after the results.", "values": {"plasma_frequency_eV": 1.7, "rms_fermi_velocity_1e5_m_per_s": 1.82, "resistivity_times_mean_free_path_1e-16_ohm_m2": 33.6, "lowest_plasma_frequency_eV": 1.68, "highest_plasma_frequency_eV": 1.72, "resistivity_times_mean_free_path_along_best_axis_1e-16_ohm_m2": 32.7, "resistivity_times_mean_free_path_along_worst_axis_1e-16_ohm_m2": 35.6}, "structure": {"cell": {"a": 7.533, "c": 3.774}, "sites": [["Np", "4g", 0.167, 0.667, 0], ["Rh", "4h", 0.3627, 0.8627, 0.5], ["In", "2b", 0, 0, 0.5]], "relaxed_in": "r²SCAN", "starting_structure": "a calculated one from the Materials Project"}, "ground_state": {"method": "r²SCAN", "program": "dft", "energy_above_hull_meV_per_atom": 0, "magnetic_order": "antiferromagnetic"}, "notes_on_the_results": {"notes": ["The plasma frequency is 1.72 eV in the ab plane and 1.68 along c, with a root mean square of 1.70. On their own k-mesh, these sums have 0.72 states per eV and atom at the Fermi level.", "The resistivity times λ is 32.7 × 10⁻¹⁶ Ω m² in the ab plane and 35.6 along c, with a harmonic mean of 33.6.", "The remaining notes are on the crystal's structure and ground state.", "In its magnetic order, a distortion shifts atoms by up to 0.07 Å, which is averaged out in the structure that is given."]}, "run_times": {"this_property": ["r²SCAN single point with band energies, 34 runs (20 atoms, 256 k-points, spin-polarised): from 2.2 min (bands at 31 k-points) to 17 min (bands at 294 k-points) on 16 vCPUs (AMD EPYC), summing to 4.0 h.", "BoltzTraP2, band interpolation and Boltzmann transport, 5 runs (20 atoms): from 5 s (28 bands, 75 irreducible k-points) to 22 s (26 bands, 1,352 irreducible k-points) on 4 vCPUs (AMD EPYC), summing to 48 s.", "BoltzTraP2, band interpolation and Boltzmann transport (20 atoms, 28 bands, 4,122 irreducible k-points): 97 s on 32 vCPUs (AMD EPYC).", "Together these used 65 vCPU-hours."]}}